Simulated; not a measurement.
{"formula": "CaHfAu2", "space_group": "P4/mmm", "property": "electric field gradients and quadrupole couplings", "method": {"name": "r²SCAN", "program": "dft", "known_error": "These runs use's own PAW data, which differ from the ground state's."}, "notes": ["The gradients are for atoms at rest. Vzz is the tensor's principal value of largest size. A coupling is the size of eQVzz/h, for the isotope's tabulated quadrupole moment Q (Stone, IAEA, INDC(NDS)-0833, 2021).", "Spin–orbit coupling is left out, which can move the gradients at and beside Hf and Au. In our tests it moved some heavy elements' by next to nothing, and Bi's in Bi₂Se₃ by over half."], "caution": "Some of these results are doubtful; see the notes after them.", "values": {"sites": {"Ca": {"Vzz_1e21_V_per_m2": -2.27, "asymmetry": 0.0, "isotope": "43Ca", "quadrupole_coupling_size_MHz": 2.24, "highest_NQR_line_MHz": 0.479}, "Hf": {"Vzz_1e21_V_per_m2": 5.82, "asymmetry": 0.0, "isotope": "177Hf", "quadrupole_coupling_size_MHz": 474, "highest_NQR_line_MHz": 102}, "Au": {"Vzz_1e21_V_per_m2": -4.27, "asymmetry": 0.0, "Vzz_axis": "along c (towards a neighbouring Au)", "isotope": "197Au", "quadrupole_coupling_size_MHz": 56.5, "highest_NQR_line_MHz": 28.3}}}, "structure": {"cell": {"a": 3.462, "c": 7.212}, "sites": [["Ca", "1a", 0, 0, 0], ["Hf", "1b", 0, 0, 0.5], ["Au", "2h", 0.5, 0.5, 0.2924]], "relaxed_in": "r²SCAN", "starting_structure": "a calculated one from the Alexandria database"}, "ground_state": {"method": "r²SCAN", "program": "dft", "energy_above_hull_meV_per_atom": 89, "magnetic_order": "none"}, "notes_on_the_results": {"notes": ["By Löwdin's projections in the DFT code, Au's d orbitals hold 9.55 electrons, and dxy + dx²−y² − (dxz + dyz)/2 − dz² is −0.02, with z along the axis of Vzz. These counts move charge from anions to cations, so they compare only between sites with like neighbours, and to about 0.03 electron. A positive imbalance makes Vzz more positive, but uneven p orbitals, which aren't counted, often outweigh it.", "The gradient at Au is less sure than the known error says. Those of linear gold(I) were 11 to 38% too small, and those of square-planar gold(III) up to 1.9 mm/s off, most of all where the measured one is near zero.", "At Ca and Hf, a coarser mesh of k-points may change the gradient by up to a quarter, or by 0.04 × 10²¹ V/m² where it is small."]}, "run_times": {"this_property": ["r²SCAN single point with electric field gradients (4 atoms, 11,264 k-points): 4.3 min on 4 vCPUs (Intel Xeon).", "r²SCAN single point with electric field gradients on a coarser k-mesh as a check (4 atoms, 4,536 k-points): 1.8 min on 4 vCPUs (Intel Xeon).", "r²SCAN single point (4 atoms, 2,352 k-points): 30 s on 4 vCPUs (Intel Xeon).", "Together these used 26 vCPU-minutes."]}}